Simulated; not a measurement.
{"material": "RuAl(110) on Si₃N₄(10−10) (β-silicon nitride structure)", "family": "metal films on ceramics with which they would react", "design": {"metal": "RuAl(110)", "substrate": "Si3N4(10-10)"}, "interface": "RuAl(110) on Si₃N₄(10−10) (β-silicon nitride structure)", "metal_structure": "caesium chloride", "model": "A clean film on a clean face, at 0 K. It is strained to a common cell with at least six of its atoms to a layer, and never to a smaller one or a multiple of that, even where the two lattices match, so it usually meets the face at many different sites. The work of adhesion is the work to part them, or twice the metal's surface energy if that is less. The contact angle follows from it by the Young–Dupré equation.", "method": "r²SCAN+rVV10 with PAW at 450 eV, in the DFT code. The learned potential PET-MAD searched for the face's reconstruction and the film's placing, and DFT relaxed the lowest that it found, with the ceramic's lower half held and the film's outer layers rigid. There is no dipole correction. Each material's crystal and surface energy, and an insulator's band edges, were calculated once beforehand, and aren't among this design's timed runs.", "check_against_measurements": {"summary": "This method failed its check. On 45 pairs that would react, changes in the work of adhesion were 1.3 J/m² from those of liquid drops, mostly read at second hand, where 0.45 was allowed and predicting none gives 0.94. Under half of the large changes had the right sign. The drops' works were divided by 0.78, for temperature. A real drop lies on the products of its reaction, while this film lies on the unreacted crystal. The angle was not scored, and the height and any barrier are unchecked.", "properties": {}}, "warnings": ["The film is perfectly ordered, and none of its elements is let gather at a face. Its contact angle is only formal."], "work_of_adhesion_J_per_m2": 2.77, "work_to_part_J_per_m2": 2.77, "work_to_part_before_sides_relax_J_per_m2": 4.12, "work_to_part_by_PET_MAD_J_per_m2": 2.49, "given_back_as_sides_relax_J_per_m2": {"film": 0.4, "ceramic": 0.95}, "contact_angle_degrees": 89, "metal_surface_energy_J_per_m2": 2.7, "ceramic_surface_energy_mean_of_both_faces_J_per_m2": 2.86, "first_layer_above_highest_ceramic_atom_angstrom": 1.87, "first_layer_to_nearest_ceramic_atom": {"Al–Si": {"least_angstrom": 2.55, "mean_angstrom": 2.84, "film_atoms": 9, "film_atoms_near_the_least": 5, "near_means_within_angstrom": 0.35}, "Al–N": {"least_angstrom": 1.92, "mean_angstrom": 2.59, "film_atoms": 9, "film_atoms_near_the_least": 3, "near_means_within_angstrom": 0.35}, "Ru–Si": {"least_angstrom": 2.27, "mean_angstrom": 2.68, "film_atoms": 9, "film_atoms_near_the_least": 6, "near_means_within_angstrom": 0.35}, "Ru–N": {"least_angstrom": 2.14, "mean_angstrom": 2.41, "film_atoms": 9, "film_atoms_near_the_least": 8, "near_means_within_angstrom": 0.35}}, "in_the_top_angstrom_of_a_cell_of_the_bare_face": "3 N and 3 Si", "area_angstrom2": 110.3, "film_principal_strains": [0.0415, -0.0614], "angle_as_laid_between_film_shortest_in_plane_bond_and_face_shortest_repeat_degrees": 0.0, "k_mesh": [4, 2, 1], "electron_barrier_with_HSE06_edges_eV": 3.48, "ceramic_HSE06_gap_on_its_mesh_eV": 5.77, "barrier_range_over_the_middle_atoms_eV": 0.91, "barrier_definition": "The bulk's HSE06 conduction edge, lined up on the electrostatic potential at the slab's middle atoms, less the slab's r²SCAN+rVV10 Fermi level. The range is the span of those atoms' line-ups. That span is between single sites of a thin, relaxed slab, and isn't the mean's error. In 173 test designs the innermost atoms alone moved the mean by at most about 0.25 eV.", "bulk_HSE06_and_r2SCAN_edges_seconds_on_16_CPUs": 40, "crystals": ["RuAl is indexed in Pm-3m, with a = 2.977 Å, as DFT relaxed it. It started from the Crystallography Open Database's entry 1527371, which PET-MAD relaxed first."], "structure_relaxed_by_PET_MAD": {"cell_angstrom": [[-7.595, 0.0, 0.0], [0.0, -14.52, 0.0], [0.0, 0.0, 30.682]], "elements": ["Si", "Si", "Si", "Si", "Si", "N", "N", "N", "N", "N", "N", "N", "N", "N", "N", "N", "N", "N", "N", "N", "Si", "Si", "Si", "Si", "Si", "Si", "Si", "Si", "Si", "Si", "N", "N", "N", "N", "N", "N", "N", "N", "N", "N", "Si", "Si", "Si", "Si", "Si", "Si", "Si", "Si", "Si", "Si", "N", "N", "N", "N", "N", "N", "N", "N", "N", "N", "N", "N", "N", "N", "N", "Si", "Si", "Si", "Si", "Si", "Si", "Si", "Si", "Si", "Si", "N", "N", "N", "N", "N", "N", "N", "N", "N", "N", "N", "N", "N", "N", "N", "Si", "Si", "Si", "Si", "Si", "Si", "Si", "Si", "Si", "Si", "N", "N", "N", "N", "N", "N", "N", "N", "N", "N", "Si", "Si", "Si", "Si", "Si", "Si", "Si", "Si", "Si", "Si", "N", "N", "N", "N", "N", "N", "N", "N", "N", "N", "N", "N", "N", "N", "N", "Si", "Si", "Si", "Si", "Si", "Al", "Al", "Al", "Al", "Al", "Al", "Al", "Al", "Al", "Ru", "Ru", "Ru", "Ru", "Ru", "Ru", "Ru", "Ru", "Ru", "Al", "Al", "Al", "Al", "Al", "Al", "Al", "Al", "Al", "Ru", "Ru", "Ru", "Ru", "Ru", "Ru", "Ru", "Ru", "Ru", "Al", "Al", "Al", "Al", "Al", "Al", "Al", "Al", "Al", "Ru", "Ru", "Ru", "Ru", "Ru", "Ru", "Ru", "Ru", "Ru", "Al", "Al", "Al", "Al", "Al", "Al", "Al", "Al", "Al", "Ru", "Ru", "Ru", "Ru", "Ru", "Ru", "Ru", "Ru", "Ru"], "positions_angstrom": [[-6.897, -10.89, 6.013], [-6.897, -7.986, 6.013], [-6.897, -5.082, 6.013], [-6.897, -2.178, 6.013], [-6.897, -13.794, 6.013], [-3.353, -9.439, 5.623], [-3.353, -6.535, 5.623], [-3.353, -3.631, 5.623], [-3.353, -0.727, 5.623], [-3.353, -12.343, 5.623], [-6.223, -9.438, 5.5], [-6.223, -6.534, 5.5], [-6.223, -3.63, 5.5], [-6.223, -0.726, 5.5], [-6.223, -12.342, 5.5], [-0.947, -10.89, 6.26], [-0.947, -7.986, 6.26], [-0.947, -5.082, 6.26], [-0.947, -2.178, 6.26], [-0.947, -13.794, 6.26], [-1.952, -9.438, 6.452], [-1.952, -6.534, 6.452], [-1.952, -3.63, 6.452], [-1.952, -0.726, 6.452], [-1.952, -12.342, 6.452], [-4.714, -9.438, 6.474], [-4.714, -6.534, 6.474], [-4.714, -3.63, 6.474], [-4.714, -0.726, 6.474], [-4.714, -12.342, 6.474], [-5.263, -10.89, 7.446], [-5.263, -7.986, 7.446], [-5.263, -5.082, 7.446], [-5.263, -2.178, 7.446], [-5.263, -13.794, 7.446], [-2.349, -9.438, 8.165], [-2.349, -6.534, 8.165], [-2.349, -3.63, 8.165], [-2.349, -0.726, 8.165], [-2.349, -12.342, 8.165], [-2.426, -10.89, 9.063], [-2.426, -7.986, 9.063], [-2.426, -5.082, 9.063], [-2.426, -2.178, 9.063], [-2.426, -13.794, 9.063], [-5.419, -10.89, 9.233], [-5.419, -7.986, 9.233], [-5.419, -5.082, 9.233], [-5.419, -2.178, 9.233], [-5.419, -13.794, 9.233], [-6.279, -9.438, 9.655], [-6.279, -6.534, 9.655], [-6.279, -3.63, 9.655], [-6.279, -0.726, 9.655], [-6.279, -12.342, 9.655], [-1.037, -10.89, 10.09], [-1.037, -7.986, 10.09], [-1.037, -5.082, 10.09], [-1.037, -2.178, 10.09], [-1.037, -13.794, 10.09], [-3.875, -10.89, 10.01], [-3.875, -7.986, 10.01], [-3.875, -5.082, 10.01], [-3.875, -2.178, 10.01], [-3.875, -13.794, 10.01], [-0.212, -9.438, 10.495], [-0.212, -6.534, 10.495], [-0.212, -3.63, 10.495], [-0.212, -0.726, 10.495], [-0.212, -12.342, 10.495], [-3.63, -10.889, 11.735], [-3.626, -7.983, 11.73], [-3.633, -5.081, 11.736], [-3.634, -2.178, 11.736], [-3.626, -13.796, 11.731], [-7.602, -9.434, 12.202], [-7.601, -6.529, 12.204], [-7.608, -3.626, 12.208], [-7.607, -0.719, 12.216], [-7.603, -12.346, 12.209], [-2.81, -9.437, 12.237], [-2.807, -6.532, 12.232], [-2.814, -3.628, 12.24], [-2.812, -0.727, 12.243], [-2.809, -12.342, 12.236], [-5.2, -10.89, 12.457], [-5.194, -7.983, 12.445], [-5.201, -5.083, 12.46], [-5.204, -2.17, 12.455], [-5.195, -13.794, 12.445], [-6.034, -9.429, 12.883], [-6.036, -6.539, 12.897], [-6.038, -3.627, 12.893], [-6.035, -0.716, 12.901], [-6.032, -12.349, 12.889], [-1.387, -9.434, 13.249], [-1.387, -6.524, 13.25], [-1.394, -3.634, 13.261], [-1.395, -0.732, 13.264], [-1.391, -12.344, 13.254], [-1.386, -10.891, 14.211], [-1.394, -7.976, 14.212], [-1.41, -5.084, 14.227], [-1.4, -2.182, 14.233], [-1.432, -13.794, 14.239], [-6.288, -9.418, 14.585], [-6.284, -6.555, 14.605], [-6.279, -3.625, 14.595], [-6.262, -0.694, 14.615], [-6.264, -12.362, 14.598], [-6.186, -10.882, 15.485], [-6.244, -7.994, 15.559], [-6.19, -5.088, 15.531], [-6.224, -2.168, 15.53], [-6.22, -13.783, 15.579], [-1.387, -10.869, 15.953], [-1.398, -7.992, 15.951], [-1.378, -5.078, 15.982], [-1.406, -2.196, 15.982], [-1.419, -13.79, 15.981], [-2.251, -9.42, 16.376], [-2.204, -6.549, 16.469], [-2.253, -3.645, 16.47], [-2.256, -0.741, 16.455], [-2.224, -12.308, 16.464], [-4.595, -10.864, 16.11], [-4.688, -7.981, 16.344], [-4.596, -5.115, 16.189], [-4.651, -2.164, 16.21], [-4.673, -13.766, 16.431], [0.178, -10.938, 16.684], [0.12, -8.066, 16.754], [0.163, -5.074, 16.68], [0.142, -2.121, 16.726], [0.106, -13.714, 16.733], [-3.906, -9.47, 16.826], [-3.894, -6.529, 16.87], [-3.963, -3.637, 16.853], [-3.93, -0.763, 16.903], [-3.904, -12.227, 16.886], [-4.908, -10.702, 18.983], [-7.308, -12.27, 18.272], [-4.966, -15.536, 19.178], [-9.904, -13.807, 19.133], [-7.39, -17.12, 18.637], [-4.936, -20.31, 19.066], [-9.892, -18.63, 18.914], [-7.405, -21.925, 18.631], [-9.88, -9.009, 18.945], [-4.763, -8.256, 18.645], [-7.375, -9.826, 18.535], [-4.876, -13.191, 18.712], [-9.987, -11.489, 18.685], [-7.41, -14.691, 18.681], [-4.793, -17.917, 18.964], [-10.061, -16.092, 18.653], [-7.391, -19.523, 18.768], [-9.968, -21.047, 18.718], [-6.14, -9.061, 20.865], [-8.636, -10.615, 20.838], [-6.201, -13.888, 20.928], [-11.225, -12.24, 20.939], [-8.688, -15.457, 20.915], [-6.187, -18.745, 20.998], [-11.167, -17.082, 21.007], [-8.674, -20.304, 20.933], [-11.201, -21.941, 20.932], [-11.186, -9.837, 20.958], [-6.184, -11.484, 20.9], [-11.233, -14.66, 21.044], [-8.628, -13.022, 20.982], [-6.24, -16.325, 21.001], [-11.183, -19.517, 21.0], [-8.67, -17.87, 20.905], [-6.17, -21.172, 20.955], [-8.633, -8.195, 20.904], [-4.884, -10.645, 23.077], [-7.415, -12.258, 23.077], [-4.884, -15.485, 23.077], [-9.947, -13.872, 23.077], [-7.415, -17.098, 23.077], [-4.884, -20.325, 23.077], [-9.947, -18.712, 23.077], [-7.415, -21.938, 23.077], [-9.947, -9.032, 23.077], [-4.884, -8.225, 23.077], [-7.415, -9.838, 23.077], [-4.884, -13.065, 23.077], [-9.947, -11.452, 23.077], [-7.415, -14.678, 23.077], [-4.884, -17.905, 23.077], [-9.947, -16.292, 23.077], [-7.415, -19.518, 23.077], [-9.947, -21.132, 23.077], [-6.15, -9.032, 25.182], [-8.681, -10.645, 25.182], [-6.15, -13.872, 25.182], [-11.213, -12.258, 25.182], [-8.681, -15.485, 25.182], [-6.15, -18.712, 25.182], [-11.213, -17.098, 25.182], [-8.681, -20.325, 25.182], [-11.213, -21.938, 25.182], [-11.213, -9.838, 25.182], [-6.15, -11.452, 25.182], [-11.213, -14.678, 25.182], [-8.681, -13.065, 25.182], [-6.15, -16.292, 25.182], [-11.213, -19.518, 25.182], [-8.681, -17.905, 25.182], [-6.15, -21.132, 25.182], [-8.681, -8.225, 25.182]]}, "structure_relaxed_by_DFT": {"cell_angstrom": [[-7.595, 0.0, 0.0], [0.0, -14.52, 0.0], [0.0, 0.0, 30.682]], "elements": ["Si", "Si", "Si", "Si", "Si", "N", "N", "N", "N", "N", "N", "N", "N", "N", "N", "N", "N", "N", "N", "N", "Si", "Si", "Si", "Si", "Si", "Si", "Si", "Si", "Si", "Si", "N", "N", "N", "N", "N", "N", "N", "N", "N", "N", "Si", "Si", "Si", "Si", "Si", "Si", "Si", "Si", "Si", "Si", "N", "N", "N", "N", "N", "N", "N", "N", "N", "N", "N", "N", "N", "N", "N", "Si", "Si", "Si", "Si", "Si", "Si", "Si", "Si", "Si", "Si", "N", "N", "N", "N", "N", "N", "N", "N", "N", "N", "N", "N", "N", "N", "N", "Si", "Si", "Si", "Si", "Si", "Si", "Si", "Si", "Si", "Si", "N", "N", "N", "N", "N", "N", "N", "N", "N", "N", "Si", "Si", "Si", "Si", "Si", "Si", "Si", "Si", "Si", "Si", "N", "N", "N", "N", "N", "N", "N", "N", "N", "N", "N", "N", "N", "N", "N", "Si", "Si", "Si", "Si", "Si", "Al", "Al", "Al", "Al", "Al", "Al", "Al", "Al", "Al", "Ru", "Ru", "Ru", "Ru", "Ru", "Ru", "Ru", "Ru", "Ru", "Al", "Al", "Al", "Al", "Al", "Al", "Al", "Al", "Al", "Ru", "Ru", "Ru", "Ru", "Ru", "Ru", "Ru", "Ru", "Ru", "Al", "Al", "Al", "Al", "Al", "Al", "Al", "Al", "Al", "Ru", "Ru", "Ru", "Ru", "Ru", "Ru", "Ru", "Ru", "Ru", "Al", "Al", "Al", "Al", "Al", "Al", "Al", "Al", "Al", "Ru", "Ru", "Ru", "Ru", "Ru", "Ru", "Ru", "Ru", "Ru"], "positions_angstrom": [[-6.897, -10.89, 6.013], [-6.897, -7.986, 6.013], [-6.897, -5.082, 6.013], [-6.897, -2.178, 6.013], [-6.897, -13.794, 6.013], [-3.353, -9.439, 5.623], [-3.353, -6.535, 5.623], [-3.353, -3.631, 5.623], [-3.353, -0.727, 5.623], [-3.353, -12.343, 5.623], [-6.223, -9.438, 5.5], [-6.223, -6.534, 5.5], [-6.223, -3.63, 5.5], [-6.223, -0.726, 5.5], [-6.223, -12.342, 5.5], [-0.947, -10.89, 6.26], [-0.947, -7.986, 6.26], [-0.947, -5.082, 6.26], [-0.947, -2.178, 6.26], [-0.947, -13.794, 6.26], [-1.952, -9.438, 6.452], [-1.952, -6.534, 6.452], [-1.952, -3.63, 6.452], [-1.952, -0.726, 6.452], [-1.952, -12.342, 6.452], [-4.714, -9.438, 6.474], [-4.714, -6.534, 6.474], [-4.714, -3.63, 6.474], [-4.714, -0.726, 6.474], [-4.714, -12.342, 6.474], [-5.263, -10.89, 7.446], [-5.263, -7.986, 7.446], [-5.263, -5.082, 7.446], [-5.263, -2.178, 7.446], [-5.263, -13.794, 7.446], [-2.349, -9.438, 8.165], [-2.349, -6.534, 8.165], [-2.349, -3.63, 8.165], [-2.349, -0.726, 8.165], [-2.349, -12.342, 8.165], [-2.426, -10.89, 9.063], [-2.426, -7.986, 9.063], [-2.426, -5.082, 9.063], [-2.426, -2.178, 9.063], [-2.426, -13.794, 9.063], [-5.419, -10.89, 9.233], [-5.419, -7.986, 9.233], [-5.419, -5.082, 9.233], [-5.419, -2.178, 9.233], [-5.419, -13.794, 9.233], [-6.279, -9.438, 9.655], [-6.279, -6.534, 9.655], [-6.279, -3.63, 9.655], [-6.279, -0.726, 9.655], [-6.279, -12.342, 9.655], [-1.037, -10.89, 10.09], [-1.037, -7.986, 10.09], [-1.037, -5.082, 10.09], [-1.037, -2.178, 10.09], [-1.037, -13.794, 10.09], [-3.875, -10.89, 10.01], [-3.875, -7.986, 10.01], [-3.875, -5.082, 10.01], [-3.875, -2.178, 10.01], [-3.875, -13.794, 10.01], [-0.212, -9.438, 10.495], [-0.212, -6.534, 10.495], [-0.212, -3.63, 10.495], [-0.212, -0.726, 10.495], [-0.212, -12.342, 10.495], [-3.626, -10.9, 11.734], [-3.624, -7.994, 11.73], [-3.628, -5.095, 11.732], [-3.63, -2.187, 11.734], [-3.626, -13.804, 11.73], [-7.598, -9.446, 12.201], [-7.597, -6.542, 12.201], [-7.603, -3.64, 12.199], [-7.604, -0.727, 12.211], [-7.598, -12.358, 12.208], [-2.804, -9.448, 12.23], [-2.801, -6.546, 12.225], [-2.808, -3.642, 12.219], [-2.806, -0.733, 12.226], [-2.803, -12.353, 12.229], [-5.2, -10.906, 12.443], [-5.196, -8.001, 12.429], [-5.201, -5.105, 12.434], [-5.205, -2.185, 12.436], [-5.198, -13.808, 12.429], [-6.029, -9.447, 12.884], [-6.032, -6.556, 12.896], [-6.032, -3.648, 12.882], [-6.033, -0.732, 12.899], [-6.028, -12.364, 12.893], [-1.385, -9.445, 13.245], [-1.382, -6.536, 13.245], [-1.393, -3.649, 13.244], [-1.396, -0.738, 13.254], [-1.387, -12.36, 13.251], [-1.385, -10.905, 14.198], [-1.387, -7.987, 14.204], [-1.414, -5.096, 14.21], [-1.422, -2.195, 14.196], [-1.428, -13.805, 14.235], [-6.267, -9.442, 14.586], [-6.28, -6.583, 14.598], [-6.266, -3.66, 14.57], [-6.26, -0.713, 14.605], [-6.243, -12.38, 14.6], [-6.171, -10.903, 15.493], [-6.248, -8.014, 15.564], [-6.206, -5.11, 15.53], [-6.236, -2.204, 15.509], [-6.217, -13.81, 15.591], [-1.414, -10.885, 15.935], [-1.417, -8.007, 15.946], [-1.404, -5.092, 15.969], [-1.44, -2.227, 15.937], [-1.414, -13.818, 15.985], [-2.286, -9.438, 16.312], [-2.226, -6.563, 16.449], [-2.3, -3.667, 16.413], [-2.266, -0.764, 16.419], [-2.23, -12.328, 16.462], [-4.606, -10.888, 16.175], [-4.708, -8.008, 16.37], [-4.621, -5.148, 16.2], [-4.669, -2.195, 16.202], [-4.68, -13.795, 16.44], [0.158, -10.941, 16.664], [0.104, -8.083, 16.755], [0.137, -5.108, 16.665], [0.1, -2.213, 16.633], [0.113, -13.752, 16.749], [-3.903, -9.482, 16.89], [-3.907, -6.556, 16.895], [-3.992, -3.665, 16.893], [-3.933, -0.797, 16.894], [-3.903, -12.262, 16.951], [-4.955, -10.651, 19.015], [-7.31, -12.202, 18.22], [-5.015, -15.468, 19.2], [-9.921, -13.736, 19.164], [-7.469, -16.978, 18.542], [-4.943, -20.236, 19.07], [-9.902, -18.551, 18.927], [-7.433, -21.85, 18.634], [-9.888, -8.951, 19.01], [-4.795, -8.213, 18.694], [-7.426, -9.756, 18.513], [-4.89, -13.122, 18.805], [-9.975, -11.413, 18.731], [-7.441, -14.527, 18.905], [-4.824, -17.847, 19.025], [-10.135, -16.025, 18.717], [-7.381, -19.431, 18.795], [-9.981, -20.997, 18.738], [-6.16, -9.003, 20.905], [-8.674, -10.54, 20.899], [-6.181, -13.816, 21.035], [-11.24, -12.167, 20.983], [-8.754, -15.398, 20.974], [-6.197, -18.683, 21.044], [-11.17, -17.009, 21.042], [-8.701, -20.234, 20.931], [-11.218, -21.872, 20.96], [-11.212, -9.772, 20.968], [-6.241, -11.428, 20.912], [-11.264, -14.587, 21.062], [-8.651, -12.96, 21.035], [-6.308, -16.251, 20.99], [-11.196, -19.444, 21.007], [-8.668, -17.812, 20.926], [-6.191, -21.106, 20.975], [-8.633, -8.123, 20.933], [-4.902, -10.582, 23.085], [-7.434, -12.196, 23.085], [-4.902, -15.422, 23.085], [-9.965, -13.809, 23.085], [-7.434, -17.036, 23.085], [-4.902, -20.262, 23.085], [-9.965, -18.649, 23.085], [-7.434, -21.876, 23.085], [-9.965, -8.969, 23.085], [-4.902, -8.162, 23.085], [-7.434, -9.776, 23.085], [-4.902, -13.002, 23.085], [-9.965, -11.389, 23.085], [-7.434, -14.616, 23.085], [-4.902, -17.842, 23.085], [-9.965, -16.229, 23.085], [-7.434, -19.456, 23.085], [-9.965, -21.069, 23.085], [-6.168, -8.969, 25.19], [-8.699, -10.582, 25.19], [-6.168, -13.809, 25.19], [-11.231, -12.196, 25.19], [-8.699, -15.422, 25.19], [-6.168, -18.649, 25.19], [-11.231, -17.036, 25.19], [-8.699, -20.262, 25.19], [-11.231, -21.876, 25.19], [-11.231, -9.776, 25.19], [-6.168, -11.389, 25.19], [-11.231, -14.616, 25.19], [-8.699, -13.002, 25.19], [-6.168, -16.229, 25.19], [-11.231, -19.456, 25.19], [-8.699, -17.842, 25.19], [-6.168, -21.069, 25.19], [-8.699, -8.162, 25.19]]}, "notes_on_the_results": {"warnings": ["The ceramic's top, from which the height is taken, is at its highest Si, and 0.24 Å above the bare face's. Of the atoms in its outer 1 Å, 10 of 15 Si have risen by 0.12 to 0.80 Å, 7 of 15 N have risen by 0.13 to 0.46 Å, 5 of 15 Si have sunk by 0.13 to 0.22 Å and 5 of 15 N have sunk by 0.25 to 0.52 Å. The rest have kept their heights within 0.1 Å.", "By PET-MAD's energies of known phases, these two would react, by 0.15 eV an atom. This is their contact before any new phase has grown."]}, "run_times": ["search of a film's placings with PET-MAD (212 atoms): 252 s on 16 vCPUs (Intel Xeon).", "r²SCAN+rVV10 relaxation of a slab, 6 runs (72 to 212 atoms): 59 to 1,351 s each on 16 vCPUs (AMD EPYC, Intel Xeon).", "r²SCAN+rVV10 levels of a slab (212 atoms): 139 s on 16 vCPUs (AMD EPYC)."]}